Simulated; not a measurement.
{"formula": "Na2CuF4", "space_group": "P2_1/c", "property": "surface energy and band edges", "of": {"face": "(1 1 -1)", "termination": "NaF, with F at 0.15 Å, F at 0.43 Å, NaF at 0.59 Å and 2 Cu at 0.81 Å beneath it as cut"}, "method": {"name": "r²SCAN on a slab, with HSE06 for the band edges that are marked so", "program": "dft", "known_error": "Magnets with a gap are untested, and on ten faces of other crystals ionisation energies were on average 0.8 eV too low in r²SCAN and 0.4 eV off in HSE06, and up to 1.7 and 1.1 too low."}, "notes": ["The slab was started in the crystal's magnetic order, and no other was tried at the face.", "The moments are sizes, for each element's outermost atoms, however deep those lie. Each is within a sphere whose radius is about 0.4 of its atom's shortest bond, so a change in that bond at the face changes the value by that alone.", "The cut breaks 16.3 Na–F (2.27 to 2.61 Å) and 6.5 Cu–F (2.39 Å) bonds per nm², for the two new faces together.", "The slab's atoms weren't shaken in DFT, so any distortion that orders the orbitals at the face may have been missed. In our tests with a U on six faces whose ions have a choice of orbitals, shaking lowered two surface energies, by 12 and 23%.", "The slab is bare and stoichiometric. A learned potential (PET-OMat) chose its cut and starting positions, from which r²SCAN relaxed it, with its middle held. A reconstruction may have been missed.", "The remaining notes are on the crystal's structure and ground state.", "r²SCAN can choose the wrong magnetic order, or give one to a crystal that really has none."], "caution": "The crystal's structure or ground state is in some doubt; see the notes after the results.", "structure": {"cell": {"a": 3.271, "b": 9.197, "c": 5.592, "beta": 92.47}, "sites": [["Na", "4e", 0.4847, 0.1825, 0.5828], ["Cu", "2a", 0, 0, 0], ["F", "4e", 0.0103, 0.6918, 0.6254], ["F", "4e", 0.4243, 0.0503, 0.2354]], "relaxed_in": "r²SCAN", "starting_structure": "a measured one from the Crystallography Open Database", "slab": {"atoms": 84, "thickness_A": 16.5, "surface_cell": {"a": 6.36, "b": 9.76, "gamma": 99.2}}}, "values": {"surface_energy_J_per_m2": 0.38, "ionisation_energy_eV": 5.71, "electron_affinity_eV": 4.0, "ionisation_energy_hse06_eV": 7.54, "electron_affinity_hse06_eV": 2.58, "gap_at_face_eV": 1.72, "tensile_surface_stress_averaged_over_directions_N_per_m": 0.0, "outer_atoms_move_out_from_slab_middle_A": {"Na": -0.23, "F": -0.04}, "moment_within_spheres_of_topmost_atoms_μB": {"Cu": 0.75}, "their_moment_within_spheres_in_the_crystal_μB": {"Cu": 0.77}}, "ground_state": {"method": "r²SCAN", "program": "dft", "energy_above_hull_meV_per_atom": 0, "magnetic_order": "ferromagnetic", "kind_of_order_is_decided_in_this_method": false}, "notes_on_the_results": {"notes": ["The remaining notes are on the crystal's structure and ground state.", "Learned potentials relaxed some other structures of this formula and put them higher, and DFT didn't calculate them, so one may still be lower.", "The magnetic order is undecided, since the lowest states are too close to rank with confidence.", "The gap depends on the order: in r²SCAN and on the same k-points, another state, with opposed spins and no net moment, has a gap that is 0.11 eV wider.", "Without a U, the gap in r²SCAN of a compound with moments on an open d shell can be several times too narrow."]}, "run_times": {"this_property": ["The learned potential PET-OMat, first guess at the structure, which DFT may not use (14 atoms): 16 s on 4 vCPUs (AMD EPYC).", "The learned potential PET-OMat, screening and relaxations of candidate slabs, 3 runs (at most 96 atoms): from 42 s (1 face) to 3.8 min (14 faces) on 16 vCPUs (AMD EPYC), summing to 5.2 min.", "r²SCAN relaxation in a fixed cell, 6 runs (spin-polarised, cell with vacuum): from 22 s (28 atoms, 15 k-points, 4 steps) to 70 s (112 atoms, 4 k-points, 4 steps) on 16 vCPUs (AMD EPYC), summing to 4.2 min.", "r²SCAN single point, 8 runs (spin-polarised, cell with vacuum): from 17 s (70 atoms, 4 k-points) to 89 s (84 atoms, 12 k-points) on 16 vCPUs (AMD EPYC), summing to 5.5 min.", "r²SCAN single point, 4 runs (spin-polarised): from 14 s (14 atoms, 108 k-points) to 37 s (28 atoms, 12 k-points, cell with vacuum) on 4 vCPUs (AMD EPYC), summing to 89 s.", "r²SCAN single point with band energies, 3 runs (spin-polarised, cell with vacuum): from 1.8 min (42 atoms, 28 k-points, bands at 53 k-points) to 2.5 min (112 atoms, 9 k-points, bands at 14 k-points) on 16 vCPUs (AMD EPYC), summing to 6.8 min.", "r²SCAN single point with band energies (14 atoms, 48 k-points, bands at 1 k-point, spin-polarised): 16 s on 4 vCPUs (AMD EPYC).", "HSE06 single point with band energies (14 atoms, 48 k-points, bands at 3 k-points, spin-polarised): 28 s on 16 vCPUs (AMD EPYC).", "HSE06 single point, 3 runs (spin-polarised, cell with vacuum): from 64 s (56 atoms, 4 k-points) to 2.6 min (70 atoms, 4 k-points) on 16 vCPUs (AMD EPYC), summing to 5.1 min.", "Together these used 7.4 vCPU-hours.", "These runs were for 3 cuts of its faces together."]}}